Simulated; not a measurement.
{"series": "A free film of a compound in the phase polar orthorhombic (Pca2₁) with (110) faces, 8 layers of cations thick, at its crystal's own lattice, with 1 × (O added as a peroxide) on each face of the cell", "what_changes": "the compound", "about": "These values are gathered from the members' own records, and the series may have further members that aren't given here. A pair of members is compared in the methods that have both. The methods disagree on it if two put it in opposite orders, each by more than any stated margin, and it's otherwise too close to tell if one is within that margin. Signs are counted likewise. A percentage is null where the mean size is within the margin. Agreement between methods doesn't show that they're right.", "quantities": [{"quantity": "the mean surface energy of its two faces, against free O2 at 0 K, in J/m²", "methods_and_checks": ["Single points, in VASP unless another code is named, on r²SCAN+rVV10 structures that the learned potential PET-MAD searched, at 0 K with static nuclei. One-shot HSE06 is HSE06's energy and levels on r²SCAN+rVV10's orbitals, without self-consistency. It hasn't been checked against measurements. A search with twice the effort, from another seed, found a lower form, by over 0.02 J/m², in 3 of 34 films with an ending or moved ions that keep their phase. The largest gain was 0.09 J/m², or 8% of their mean surface energy. The records give the forms so found, but a film with no such start may have missed as much."], "members": [{"member": "HfO2", "r²SCAN+rVV10": 2.038, "r²SCAN": 1.84, "PBEsol": 1.642, "LDA": 1.68, "one-shot HSE06": 1.749, "HSE06": 1.74}, {"member": "ZrO2", "r²SCAN+rVV10": 1.849, "r²SCAN": 1.666, "PBEsol": 1.479, "LDA": 1.527, "one-shot HSE06": 1.601, "HSE06": 1.593}], "agreement": {"margin": 0.02, "all methods": {"on_each_member's_sign": {"agree": 2, "disagree": 0}, "on_each_pair's_order": {"agree": 1, "disagree": 0}}, "r²SCAN against r²SCAN+rVV10": {"on_each_member's_sign": {"agree": 2, "disagree": 0}, "on_each_pair's_order": {"agree": 1, "disagree": 0}, "mean_difference": -0.19, "mean_absolute_difference_as_percent_of_the_mean_size": 9.8, "mean_absolute_difference_in_changes_between_members_as_percent_of_their_mean_size": 7.9}, "PBEsol against r²SCAN+rVV10": {"on_each_member's_sign": {"agree": 2, "disagree": 0}, "on_each_pair's_order": {"agree": 1, "disagree": 0}, "mean_difference": -0.383, "mean_absolute_difference_as_percent_of_the_mean_size": 19.7, "mean_absolute_difference_in_changes_between_members_as_percent_of_their_mean_size": 13.8}, "LDA against r²SCAN+rVV10": {"on_each_member's_sign": {"agree": 2, "disagree": 0}, "on_each_pair's_order": {"agree": 1, "disagree": 0}, "mean_difference": -0.34, "mean_absolute_difference_as_percent_of_the_mean_size": 17.5, "mean_absolute_difference_in_changes_between_members_as_percent_of_their_mean_size": 19.0}, "one-shot HSE06 against r²SCAN+rVV10": {"on_each_member's_sign": {"agree": 2, "disagree": 0}, "on_each_pair's_order": {"agree": 1, "disagree": 0}, "mean_difference": -0.268, "mean_absolute_difference_as_percent_of_the_mean_size": 13.8, "mean_absolute_difference_in_changes_between_members_as_percent_of_their_mean_size": 21.7}, "HSE06 against r²SCAN+rVV10": {"on_each_member's_sign": {"agree": 2, "disagree": 0}, "on_each_pair's_order": {"agree": 1, "disagree": 0}, "mean_difference": -0.277, "mean_absolute_difference_as_percent_of_the_mean_size": 14.3, "mean_absolute_difference_in_changes_between_members_as_percent_of_their_mean_size": 22.2}}}, {"quantity": "the film's energy over the compound's usual crystal, against free O2 at 0 K, in meV per cation", "methods_and_checks": ["Single points, in VASP unless another code is named, on r²SCAN+rVV10 structures that the learned potential PET-MAD searched, at 0 K with static nuclei. One-shot HSE06 is HSE06's energy and levels on r²SCAN+rVV10's orbitals, without self-consistency. It hasn't been checked against measurements. A search with twice the effort, from another seed, found a lower form, by over 0.02 J/m², in 3 of 34 films with an ending or moved ions that keep their phase. The largest gain was 0.09 J/m², or 8% of their mean surface energy. The records give the forms so found, but a film with no such start may have missed as much."], "members": [{"member": "HfO2", "r²SCAN+rVV10": 625.1, "r²SCAN": 585.5, "PBEsol": 527.3, "LDA": 526.9, "one-shot HSE06": 569.8, "HSE06": 567.7}, {"member": "ZrO2", "r²SCAN+rVV10": 570.8, "r²SCAN": 533.2, "PBEsol": 481.1, "LDA": 482.9, "one-shot HSE06": 526.6, "HSE06": 524.5}], "agreement": {"margin": 3.0, "all methods": {"on_each_member's_sign": {"agree": 2, "disagree": 0}, "on_each_pair's_order": {"agree": 1, "disagree": 0}}, "r²SCAN against r²SCAN+rVV10": {"on_each_member's_sign": {"agree": 2, "disagree": 0}, "on_each_pair's_order": {"agree": 1, "disagree": 0}, "mean_difference": -38.6, "mean_absolute_difference_as_percent_of_the_mean_size": 6.5, "mean_absolute_difference_in_changes_between_members_as_percent_of_their_mean_size": 3.7}, "PBEsol against r²SCAN+rVV10": {"on_each_member's_sign": {"agree": 2, "disagree": 0}, "on_each_pair's_order": {"agree": 1, "disagree": 0}, "mean_difference": -93.8, "mean_absolute_difference_as_percent_of_the_mean_size": 15.7, "mean_absolute_difference_in_changes_between_members_as_percent_of_their_mean_size": 14.9}, "LDA against r²SCAN+rVV10": {"on_each_member's_sign": {"agree": 2, "disagree": 0}, "on_each_pair's_order": {"agree": 1, "disagree": 0}, "mean_difference": -93.1, "mean_absolute_difference_as_percent_of_the_mean_size": 15.6, "mean_absolute_difference_in_changes_between_members_as_percent_of_their_mean_size": 19.0}, "one-shot HSE06 against r²SCAN+rVV10": {"on_each_member's_sign": {"agree": 2, "disagree": 0}, "on_each_pair's_order": {"agree": 1, "disagree": 0}, "mean_difference": -49.8, "mean_absolute_difference_as_percent_of_the_mean_size": 8.3, "mean_absolute_difference_in_changes_between_members_as_percent_of_their_mean_size": 20.4}, "HSE06 against r²SCAN+rVV10": {"on_each_member's_sign": {"agree": 2, "disagree": 0}, "on_each_pair's_order": {"agree": 1, "disagree": 0}, "mean_difference": -51.8, "mean_absolute_difference_as_percent_of_the_mean_size": 8.7, "mean_absolute_difference_in_changes_between_members_as_percent_of_their_mean_size": 20.4}}}, {"quantity": "the film's gap, in eV", "methods_and_checks": ["Single points, in VASP unless another code is named, on r²SCAN+rVV10 structures that the learned potential PET-MAD searched, at 0 K with static nuclei. One-shot HSE06 is HSE06's energy and levels on r²SCAN+rVV10's orbitals, without self-consistency. The crystals' ionisation energies in HSE06, one-shot or self-consistent, against 9 from photoemission on oxides and GaN: 7% off on average (our mark is 10%), and 3 are too large in size; the changes between them are 71% off (mark 50%), and 24 of 27 go the right way. This missed our marks. A search with twice the effort, from another seed, found a lower form, by over 0.02 J/m², in 3 of 34 films with an ending or moved ions that keep their phase. The largest gain was 0.09 J/m², or 8% of their mean surface energy. The records give the forms so found, but a film with no such start may have missed as much. One-shot gaps are wider than self-consistent ones by 10% in TiO2, 32% in CeO2, and within 5% of them in our other compounds that had both."], "members": [{"member": "HfO2", "r²SCAN+rVV10": 4.08, "one-shot HSE06": 5.39, "HSE06": 5.24}, {"member": "ZrO2", "r²SCAN+rVV10": 3.67, "one-shot HSE06": 4.99, "HSE06": 4.89}], "agreement": {"margin": 0.05, "all methods": {"on_each_member's_sign": {"agree": 2, "disagree": 0}, "on_each_pair's_order": {"agree": 1, "disagree": 0}}, "one-shot HSE06 against r²SCAN+rVV10": {"on_each_member's_sign": {"agree": 2, "disagree": 0}, "on_each_pair's_order": {"agree": 1, "disagree": 0}, "mean_difference": 1.31, "mean_absolute_difference_as_percent_of_the_mean_size": 33.9, "mean_absolute_difference_in_changes_between_members_as_percent_of_their_mean_size": 2.4}, "HSE06 against r²SCAN+rVV10": {"on_each_member's_sign": {"agree": 2, "disagree": 0}, "on_each_pair's_order": {"agree": 1, "disagree": 0}, "mean_difference": 1.19, "mean_absolute_difference_as_percent_of_the_mean_size": 30.7, "mean_absolute_difference_in_changes_between_members_as_percent_of_their_mean_size": 14.6}}}, {"quantity": "the crystal's ionisation energy through the film's faces, as their mean, in eV", "methods_and_checks": ["Single points, in VASP unless another code is named, on r²SCAN+rVV10 structures that the learned potential PET-MAD searched, at 0 K with static nuclei. One-shot HSE06 is HSE06's energy and levels on r²SCAN+rVV10's orbitals, without self-consistency. The crystals' ionisation energies in HSE06, one-shot or self-consistent, against 9 from photoemission on oxides and GaN: 7% off on average (our mark is 10%), and 3 are too large in size; the changes between them are 71% off (mark 50%), and 24 of 27 go the right way. This missed our marks. A search with twice the effort, from another seed, found a lower form, by over 0.02 J/m², in 3 of 34 films with an ending or moved ions that keep their phase. The largest gain was 0.09 J/m², or 8% of their mean surface energy. The records give the forms so found, but a film with no such start may have missed as much. One-shot gaps are wider than self-consistent ones by 10% in TiO2, 32% in CeO2, and within 5% of them in our other compounds that had both."], "members": [{"member": "HfO2", "r²SCAN+rVV10": 6.74, "one-shot HSE06": 7.49, "HSE06": 7.45}, {"member": "ZrO2", "r²SCAN+rVV10": 6.63, "one-shot HSE06": 7.38, "HSE06": 7.34}], "agreement": {"margin": 0.05, "all methods": {"on_each_member's_sign": {"agree": 2, "disagree": 0}, "on_each_pair's_order": {"agree": 1, "disagree": 0}}, "one-shot HSE06 against r²SCAN+rVV10": {"on_each_member's_sign": {"agree": 2, "disagree": 0}, "on_each_pair's_order": {"agree": 1, "disagree": 0}, "mean_difference": 0.75, "mean_absolute_difference_as_percent_of_the_mean_size": 11.2, "mean_absolute_difference_in_changes_between_members_as_percent_of_their_mean_size": 0.0}, "HSE06 against r²SCAN+rVV10": {"on_each_member's_sign": {"agree": 2, "disagree": 0}, "on_each_pair's_order": {"agree": 1, "disagree": 0}, "mean_difference": 0.71, "mean_absolute_difference_as_percent_of_the_mean_size": 10.6, "mean_absolute_difference_in_changes_between_members_as_percent_of_their_mean_size": 0.0}}}, {"quantity": "the energy of the change from the bare film, against free O2 at 0 K, in eV for each (O added as a peroxide)", "methods_and_checks": ["Single points, in VASP unless another code is named, on r²SCAN+rVV10 structures that the learned potential PET-MAD searched, at 0 K with static nuclei. One-shot HSE06 is HSE06's energy and levels on r²SCAN+rVV10's orbitals, without self-consistency. It hasn't been checked against measurements. A search with twice the effort, from another seed, found a lower form, by over 0.02 J/m², in 3 of 34 films with an ending or moved ions that keep their phase. The largest gain was 0.09 J/m², or 8% of their mean surface energy. The records give the forms so found, but a film with no such start may have missed as much."], "members": [{"member": "HfO2", "r²SCAN+rVV10": -0.08, "r²SCAN": 0.04, "PBEsol": -0.093, "LDA": -0.439, "one-shot HSE06": 0.175, "HSE06": 0.171}, {"member": "ZrO2", "r²SCAN+rVV10": -0.085, "r²SCAN": 0.029, "PBEsol": -0.111, "LDA": -0.453, "one-shot HSE06": 0.161, "HSE06": 0.147}], "agreement": {"margin": 0.03, "all methods": {"on_each_member's_sign": {"agree": 0, "disagree": 2}, "on_each_pair's_order": {"agree": 0, "disagree": 0, "too_close_to_tell": 1}}, "r²SCAN against r²SCAN+rVV10": {"on_each_member's_sign": {"agree": 0, "disagree": 1, "too_close_to_tell": 1}, "on_each_pair's_order": {"agree": 0, "disagree": 0, "too_close_to_tell": 1}, "mean_difference": 0.117, "mean_absolute_difference_as_percent_of_the_mean_size": 141.8, "mean_absolute_difference_in_changes_between_members_as_percent_of_their_mean_size": null}, "PBEsol against r²SCAN+rVV10": {"on_each_member's_sign": {"agree": 2, "disagree": 0}, "on_each_pair's_order": {"agree": 0, "disagree": 0, "too_close_to_tell": 1}, "mean_difference": -0.0195, "mean_absolute_difference_as_percent_of_the_mean_size": 23.6, "mean_absolute_difference_in_changes_between_members_as_percent_of_their_mean_size": null}, "LDA against r²SCAN+rVV10": {"on_each_member's_sign": {"agree": 2, "disagree": 0}, "on_each_pair's_order": {"agree": 0, "disagree": 0, "too_close_to_tell": 1}, "mean_difference": -0.363, "mean_absolute_difference_as_percent_of_the_mean_size": 440.6, "mean_absolute_difference_in_changes_between_members_as_percent_of_their_mean_size": null}, "one-shot HSE06 against r²SCAN+rVV10": {"on_each_member's_sign": {"agree": 0, "disagree": 2}, "on_each_pair's_order": {"agree": 0, "disagree": 0, "too_close_to_tell": 1}, "mean_difference": 0.251, "mean_absolute_difference_as_percent_of_the_mean_size": 303.6, "mean_absolute_difference_in_changes_between_members_as_percent_of_their_mean_size": null}, "HSE06 against r²SCAN+rVV10": {"on_each_member's_sign": {"agree": 0, "disagree": 2}, "on_each_pair's_order": {"agree": 0, "disagree": 0, "too_close_to_tell": 1}, "mean_difference": 0.241, "mean_absolute_difference_as_percent_of_the_mean_size": 292.7, "mean_absolute_difference_in_changes_between_members_as_percent_of_their_mean_size": null}}}, {"quantity": "the mean surface stress, in N/m", "methods_and_checks": ["Single points, in VASP unless another code is named, on r²SCAN+rVV10 structures that the learned potential PET-MAD searched, at 0 K with static nuclei. One-shot HSE06 is HSE06's energy and levels on r²SCAN+rVV10's orbitals, without self-consistency. It hasn't been checked against measurements. A search with twice the effort, from another seed, found a lower form, by over 0.02 J/m², in 3 of 34 films with an ending or moved ions that keep their phase. The largest gain was 0.09 J/m², or 8% of their mean surface energy. The records give the forms so found, but a film with no such start may have missed as much."], "members": [{"member": "HfO2", "r²SCAN+rVV10": -1.28}, {"member": "ZrO2", "r²SCAN+rVV10": -0.72}]}, {"quantity": "the polar shift in the film's middle, as a percentage of the crystal's", "methods_and_checks": ["Single points, in VASP unless another code is named, on r²SCAN+rVV10 structures that the learned potential PET-MAD searched, at 0 K with static nuclei. One-shot HSE06 is HSE06's energy and levels on r²SCAN+rVV10's orbitals, without self-consistency. It hasn't been checked against measurements. A search with twice the effort, from another seed, found a lower form, by over 0.02 J/m², in 3 of 34 films with an ending or moved ions that keep their phase. The largest gain was 0.09 J/m², or 8% of their mean surface energy. The records give the forms so found, but a film with no such start may have missed as much."], "members": [{"member": "HfO2", "r²SCAN+rVV10": 91.0}, {"member": "ZrO2", "r²SCAN+rVV10": 84.0}]}]}